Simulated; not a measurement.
{"formula": "NiRh2O6", "space_group": "P-31m", "property": "band gap", "method": {"name": "HSE06, without phonons or spin–orbit coupling", "program": "dft", "known_error": "In our tests HSE06 and r²SCAN disagreed on which magnets are half-metals, as on Co₂MnSi and Co₂FeSi, and we have no test of one spin's gap against measurement."}, "notes": ["HSE06 exaggerates a metal's splitting of the spins, and can make a half-metal of one that really has no such gap, or no moments.", "The calculation keeps the crystal's symmetry, so it could miss a gap that needs orbitals or charges to order, or atoms to pair.", "Spin–orbit coupling, which is left out, can open a gap in a partly filled 4d or 5d shell.", "An atomic sphere holds only a third to three quarters of a 4d or 5d ion's spin.", "The remaining notes are on the crystal's structure and ground state.", "r²SCAN+U can choose the wrong magnetic order, or give one to a crystal that really has none."], "caution": "The crystal's structure or ground state is in some doubt; see the notes after the results.", "structure": {"cell": {"a": 5.029, "c": 4.248}, "sites": [["Ni", "1a", 0, 0, 0], ["Rh", "2d", "1/3", "2/3", 0.5], ["O", "6k", 0.3483, 0, 0.2521]], "relaxed_in": "r²SCAN+U (U = 2.4 eV on Ni)", "starting_structure": "a calculated one from the Open Quantum Materials Database"}, "values": {"band_gap_eV": 0.0, "gap_of_one_spin_eV": 3.92, "sizes_of_the_largest_moments_within_atomic_spheres_μB": {"Ni": 1.6, "Rh": 0.65, "O": 0.33}}, "ground_state": {"method": "r²SCAN+U", "program": "dft", "energy_above_hull_meV_per_atom": 115, "band_gap_eV": 0.0, "magnetic_order": "ferrimagnetic"}, "notes_on_the_results": {"notes": ["It is a half-metal in HSE06: the majority spin has a gap of 3.92 eV, with the Fermi level about 1.3 eV above the gap's lower edge.", "In r²SCAN+U it is a half-metal too.", "The remaining notes are on the crystal's structure and ground state.", "The Ni and Rh ions lie on a symmetry axis and, by a rough count from the net moment, may have their d level partly filled, and no run started from a Jahn–Teller distortion that alternates from ion to ion. So r²SCAN+U could have missed a gap that needs such a distortion, or an order of the orbitals or charges.", "The crystal comes out as a metal with its U, which suits insulators: a U favours moments, and an order of charges or orbitals that would open a gap can be missed.", "The ground state leaves out spin–orbit coupling, which is strong on Rh, and can change or remove the moments, and with them the order and any gap."]}, "run_times": {"this_property": ["HSE06 single point with band energies, 2 runs (9 atoms, 162 k-points, bands at 12 k-points, spin-polarised): 36 to 40 s each on 16 vCPUs (Intel Xeon).", "PBEsol+U single point, 4 runs (9 atoms, 36 k-points, spin-polarised): 4 to 12 s each on 4 vCPUs (Intel Xeon), summing to 24 s.", "PBEsol+U search for the lowest filling of the orbitals (9 atoms, 36 k-points, spin-polarised, light settings): 5 s on 4 vCPUs (Intel Xeon).", "Together these used 22 vCPU-minutes."]}}